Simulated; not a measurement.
{"formula": "InGaS2", "space_group": "C2/c", "property": "refractive index and optical absorption", "method": {"name": "r²SCAN+rVV10 by independent particles, moved to HSE06's gap, without excitons, local fields, phonons or spin–orbit coupling", "program": "dft", "known_error": "In our tests on 54 crystals with direct gaps over 1.2 eV, it missed the refractive index measured below the gap by 3% on average, while Abbe numbers were about a quarter too high, and absorption near the edge was often only half the measured."}, "notes": ["Coordinates of k are in the reciprocal axes of the conventional cell."], "caution": "The crystal's structure or ground state is in some doubt; see the notes after the results.", "structure": {"cell": {"a": 9.953, "b": 8.036, "c": 5.975, "beta": 127.41}, "sites": [["In", "4e", 0, 0.0628, 0.25], ["Ga", "4e", 0, 0.5125, 0.25], ["S", "8f", 0.1539, 0.346, 0.1667]], "relaxed_in": "r²SCAN+rVV10", "starting_structure": "a calculated one from the Open Quantum Materials Database"}, "values": {"refractive_index_at_long_wavelengths": 2.97, "electronic_permittivity": 8.84, "refractive_index_at_589_nm": 2.89, "refractive_index_at_589_nm_by_polarisation": {"at 4° from c": 3.04, "nearly perpendicular to the bc plane": 3.02, "along b": 3.05}, "birefringence_at_long_wavelengths": 0.777, "birefringence_at_589_nm": 0.033, "abbe_number": null, "onset_of_direct_absorption_at_1_per_μm_eV": 1.53, "onset_above_band_gap_eV": 0.57, "onset_of_direct_absorption_at_10_per_μm_eV": 1.63, "direct_absorption_at_589_nm_per_μm": 16, "efficiency_of_an_ideal_solar_cell_0.5_μm_thick_by_direct_absorption_percent": 17.7}, "ground_state": {"method": "r²SCAN+rVV10", "program": "dft", "energy_above_hull_meV_per_atom": 78, "magnetic_order": "none"}, "notes_on_the_results": {"notes": ["Every transition is moved up by 0.33 eV, which makes the least direct gap 1.32 eV, as in HSE06. The band gap in HSE06 is 0.96 eV, and without phonons nothing is absorbed between the two.", "The transition across r²SCAN+rVV10's least direct gap, at the zone-boundary point k = (0, 1, 0), is forbidden or nearly so: its Kane energy 2|p|²/m is under 0.01 eV. The first transition at that point whose mean Kane energy is 1 eV or more lies 0.39 eV higher.", "Some polarisation reaches 1 per μm at 1.48 eV, and at 2.29 eV all of them do, a spread of 0.82 eV. The first polarisation lies at 5° from c and the last perpendicular to the bc plane, 84° apart.", "Up to 8 eV, the mean ε₂, smoothed by 0.1 eV, has peaks of 6.7 at 1.8 eV, 6.5 at 3.1 eV and 12 at 5.1 eV.", "Light of 589 nm lies above the direct gap, so the index there is the real part of a complex one, which we haven't tested and which can change fast with the wavelength. The mean index doesn't rise from 656 nm to 486, where it is 3.08 and 3.03, so it has no Abbe number.", "Sunlight (AM1.5G) offers 50.7 mA/cm² above the band gap of 0.96 eV, of which a film 500 nm thick on a mirror, with no reflection at its front, absorbs 29.4 by direct transitions. With only the radiative loss of a perfect absorber with that gap, a film's efficiency would be 17.7%. With so indirect a gap a real film also absorbs with a phonon's help, as silicon does, and could be far more efficient.", "The onsets share the error of HSE06's gap. In our tests on 27 semiconductors to which it gave under 1 eV, HSE06 missed the measured gap by 0.2 eV on average.", "The remaining notes are on the crystal's structure and ground state.", "The crystal's relaxation moved far from the starting structure.", "Another structure of this formula, one from Alexandria in space group I4/mcm, lies 64 meV per atom below the crystal.", "At its size, the gap in r²SCAN+rVV10 is typically 20 to 40% too narrow, by our tests, and can be under half the real one."]}, "run_times": {"this_property": ["HSE06 single point with band energies (8 atoms, 105 k-points, bands at 4 k-points): 20 s on 16 vCPUs (Intel Xeon).", "r²SCAN+rVV10 single point with independent-particle optics (8 atoms, 180 k-points, 74 bands, k·p interpolation between the k-points): 74 s on 4 vCPUs (Intel Xeon).", "r²SCAN+rVV10 single point with independent-particle optics (8 atoms, 180 k-points, 1 k-point for the optics, 13 empty bands): 37 s on 4 vCPUs (Intel Xeon).", "Together these used 13 vCPU-minutes."]}}